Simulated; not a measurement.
{"formula": "Ni15Sb4As", "space_group": "P4/mmm", "property": "magnetic ground state among collinear orders", "method": {"name": "r²SCAN", "program": "dft", "known_error": "On metals of V to Ni other than oxides and halides in our tests, it told rightly whether a magnet has a net moment or is an antiferromagnet in 82 of 96, made strong magnets' net moments 14% too large on average, and gave moments to 13 of 22 that have no magnetic order. Its competing phases and elements may have used any of our builds. Put on one zero, their energies agreed within 0.13 meV per atom in nine of ten, but about one magnetic run in fifty ended in another state."}, "notes": ["The moments are spins alone, and a site's is that within a sphere whose radius is about 0.4 of its atom's shortest bond.", "A label such as Ni1 counts that element's sites, in the structure's order.", "The values with spin–orbit coupling rest on a further run, with no atom moved and the spins started along c. All the others leave it out.", "The polarisation is averaged over about 0.1 eV.", "Moments that are too large can reverse the polarisation's sign, as they do in iron.", "In our tests r²SCAN made most magnetic metals' net moments too large, a few by over half. A weak moment can be several times too large, and even a large one may not be real."], "caution": "Some of these results are doubtful; see the notes after them.", "values": {"magnetic_order": "ferromagnetic", "kind_of_order_is_decided_in_this_method": false, "net_moment_μB_per_formula_unit": 1.8, "magnetisation_T": 0.085, "site_moments_μB": {"Ni1": 0.11, "Ni2": 0.1, "Ni3": 0.1, "Ni4": 0.13, "Ni5": 0.15, "Ni6": 0.12}, "spin_polarisation_at_fermi_level_percent": 18, "with_spin_orbit": {"net_spin_moment_μB_per_formula_unit": 1.16}, "without_it_on_the_same_k_points": {"net_spin_moment_μB_per_formula_unit": 1.16}, "list_of_orders": [{"order": "parallel spins", "energy_meV_per_magnetic_atom": 0}, {"order": "no moments", "energy_meV_per_magnetic_atom": 0.5}]}, "structure": {"cell": {"a": 3.672, "c": 18.274}, "sites": [["Ni", "1a", 0, 0, 0], ["Ni", "2e", 0, 0.5, 0.5], ["Ni", "2g", 0, 0, 0.194], ["Ni", "2g", 0, 0, 0.3982], ["Ni", "4i", 0, 0.5, 0.0927], ["Ni", "4i", 0, 0.5, 0.2967], ["Sb", "2h", 0.5, 0.5, 0.1953], ["Sb", "2h", 0.5, 0.5, 0.3984], ["As", "1c", 0.5, 0.5, 0]], "relaxed_in": "r²SCAN", "starting_structure": "a calculated one from the Alexandria database"}, "ground_state": {"method": "r²SCAN", "program": "dft", "energy_above_hull_meV_per_atom": 52}, "notes_on_the_results": {"notes": ["By their coarse meshes of k-points, the list's energies can be several meV off.", "The magnetic order is undecided, since the lowest states are too close to rank with confidence. One of them has no moments, and the values are for another. DFT often gives a metal weak moments that the real one lacks, so this one's may not be real.", "This is the lowest state found from 38 collinear starts. The list's distances and energies, per Ni, are from rougher runs with fewer k-points, on the structure relaxed from parallel spins. With the full k-points, and relaxed only where that promised a gain, the best other state lies 0.8 meV per Ni higher.", "Its states at the Fermi level have no value with spin–orbit coupling, since the ground state and the further runs with it and without it don't all have the same net moment, which may or may not be the coupling's doing."]}}